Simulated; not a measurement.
{"formula": "KGaTi2O6", "space_group": "C2/c", "property": "effective masses", "method": {"name": "r²SCAN without spin–orbit coupling or phonons, as the bare bands' conductivity masses, averaged over each edge's carriers at 300 K", "program": "The DFT code and BoltzTraP2 26.3.1"}, "notes": ["A carrier's mass is the harmonic mean over directions.", "The distance to the next band is the least at one k-point, among the states within 0.1 eV of the edge.", "Coordinates of k are in the reciprocal axes of the conventional cell.", "The remaining notes are on the crystal's structure and ground state.", "In a wide-gap oxide of Ti, V, Nb, Ta, Mo or W, the gap in r²SCAN is typically 0 to 15% below the measured edge of absorption, by our tests."], "caution": "Some of these results are doubtful; see the notes after them.", "structure": {"cell": {"a": 9.213, "b": 11.502, "c": 6.181, "beta": 112.55}, "sites": [["K", "4e", 0, 0.1047, 0.25], ["Ga", "4e", 0, 0.7992, 0.25], ["Ti", "8f", 0.1433, 0.421, 0.1577], ["O", "8f", 0.0782, 0.2823, 0.0231], ["O", "8f", 0.1195, 0.4608, 0.4444], ["O", "8f", 0.1461, 0.0987, 0.7217]], "relaxed_in": "r²SCAN", "starting_structure": "a calculated one from the Alexandria database"}, "values": {"electron_mass_mₑ": 6.4, "electron_masses_by_direction_mₑ": {"at 7° from c": 2.8, "at 7° from the normal to the bc plane": 10, "along b": 46}, "electron_density_of_states_mass_mₑ": 11, "effective_density_of_conduction_states_at_300_K_per_cm3": 8.7e+20, "conduction_bottom_at": "near k = (0.04, 1, 0.05)", "distance_to_the_next_conduction_band_eV": 0.3, "hole_mass_mₑ": 6.4, "hole_masses_by_direction_mₑ": {"at 7° from the normal to the bc plane": 3.1, "at 7° from c": 12, "along b": 16}, "hole_density_of_states_mass_mₑ": 12, "effective_density_of_valence_states_at_300_K_per_cm3": 1.1e+21, "valence_top_at": "near k = (0, 1, 0.28)", "distance_to_the_next_valence_band_eV": 0.0}, "ground_state": {"method": "r²SCAN", "program": "dft", "energy_above_hull_meV_per_atom": 56, "magnetic_order": "none"}, "notes_on_the_results": {"notes": ["A check of the slopes at some points suggests that the interpolation makes the holes about 9% too heavy."], "on_the_method": {"known_error": "We have no test on bands as narrow as its electrons' and holes', whose masses depend strongly on the functional, and whose real carriers often hop as small polarons."}}, "run_times": {"this_property": ["r²SCAN single point with band energies, 6 runs (20 atoms, 36 k-points): from 7 s (bands at 67 k-points) to 26 s (bands at 288 k-points) on 16 vCPUs, summing to 90 s.", "r²SCAN single point with band energies (20 atoms, 36 k-points, bands at 2 k-points): 7 s on 4 vCPUs (AMD EPYC).", "BoltzTraP2, band interpolation and Boltzmann transport (20 atoms, 9 bands, 646 irreducible k-points): 36 s on 4 vCPUs (AMD EPYC).", "Together these used 27 vCPU-minutes."]}}